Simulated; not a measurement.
{"material": "AlN with Mg on 4.17% of the cation sites and Si on 4.17% of the cation sites, stress-free", "wanted": "its permittivity, stiffness and piezoelectric constants", "series": ["AlN with 2 Mg on cation sites and 2 X on cation sites, in a cell of 48 formula units, stress-free: the element X changes", "Wurtzites with 2 Mg on cation sites and 2 Si on cation sites, in a cell of 48 formula units, stress-free: the host changes", "AlN with 2 X on cation sites and 2 Si on cation sites, in a cell of 48 formula units, stress-free: the element X changes", "AlN with n Mg on cation sites and n Si on cation sites, in a cell of 48 formula units, stress-free: the number n changes"], "method": "Plane-wave PAW DFT in our DFT code, at 0 K, in a neutral periodic cell of 48 formula units, Al44Mg2Si2N48, with a smooth cutoff centred at 570 eV (510 in HSE06). Structures were searched with the learned potential PET-MAD, and relaxed on the forces of r²SCAN+rVV10. The cations are in one fixed quasi-random arrangement. The cell's a and c are relaxed, and it keeps its hexagonal shape. Values in r²SCAN, PBEsol, LDA and HSE06 are each relaxed again in that functional, on its own lattice. Gaps are between the last filled and the first empty level on four k-points that include Γ, after a search for lower electronic states. Optical permittivities and Born charges are by perturbation theory, on k-points that our DFT code refines. The ions' harmonic response, the stiffness and the Berry phases are by finite differences on the k-point (¼, ¼, ¼), and in HSE06 on those four points.", "definitions": "Permittivities are relative and at fixed strain, stiffnesses are at fixed field, and piezoelectric constants are the proper ones. All are those of one domain, with no part from moving walls, hopping defects or a change of phase. Axis 3 is c, from a cation to the anion that it bonds along c, and the tensors are averaged about it. d33f = e33/C33 and e31f = e31 − e33·C13/C33 are a clamped film's, kt² = e33²/(e33² + ε₀·ε33·C33), and the sound speed is the longitudinal one at open circuit. The effective polar frequency is that at which one vibration with all the Born charges' strength would give the ions' part of the permittivity. The shifts are means along axis 3, for a field or a strain along it, and linearity is tested only there. Coordinations are Hoppe's effective ones.", "known_errors": ["Mean errors of r²SCAN+rVV10 against measurements at room temperature, with marks that were set beforehand: undoped wurtzites' stiffness, 5% on 15 values (mark 10%); undoped wurtzites' piezoelectric constants, 17% on 6 values (mark 20%); undoped wurtzites' static permittivity, 8% on 5 values (mark 15%); AlScN's stiffness, 5% on 14 values (mark 10%) and 8% on 6 changes with doping (mark 50%); AlScN's piezoelectric constants e, 10% on 11 values (mark 20%) and 22% on 2 changes with doping (mark 50%); AlScN's piezoelectric constants d, 13% on 7 values (mark 30%); d33 in wurtzite alloys other than AlScN, 57% on 4 values (mark 30%), which misses; their gain in d33, 37% on 6 changes with doping (mark 50%); AlN alloys' coupling, 36% on 7 values (mark 30%) and 65% on 2 changes with doping (mark 50%), which misses; AlN alloys' sound speed, 6% on 5 values (mark 7%) and 20% on 3 changes with doping (mark 50%); AlN alloys' static permittivity, 19% on 8 values (mark 20%); wurtzites' optical permittivity, 12% on 11 values (mark 10%) and 37% on 5 changes with doping (mark 50%), which misses.", "For AlN and its alloys alone, the sizes were off by these amounts: static permittivity −35 to +15% (9 values); constants e −13 to +24% (14 values); constants d −22 to +28% (9 values); coupling −4 to +94% (7 values); stiffness −16 to +14% (19 values); optical permittivity −6 to −3% (3 values).", "Most alloys' measured values are films' or resonators', and laboratories differ by up to about half, so that error may not all be the method's. Strained films, GaN's piezoelectric constants and hosts other than AlN, GaN and ZnO weren't checked against measurements.", "Against denser k-meshes, in three alloys, the semilocal permittivities, stiffnesses and e33 moved by 0.2% at most, and the shears' e by under 2%.", "In 8 polar cells VASP, along our DFT code's patterns of shifts, differed on average by 12.6% in the ions' part of ε33, 1.2% in e33 and 0.3% in C33.", "In 12 nitride alloys, the standard deviation between two or three quasi-random arrangements was 0 to 8% in e33, 1 to 12% in d33f and 0 to 5% in ε33."], "phases": {"wurtzite": {"static_permittivity_33": {"r²SCAN+rVV10": 9.19, "r²SCAN": 9.21, "PBEsol": 9.85, "LDA": 9.58, "HSE06": 9.19}, "static_permittivity_11": {"r²SCAN+rVV10": 7.81, "r²SCAN": 7.83, "PBEsol": 8.32, "LDA": 8.12, "HSE06": 7.78}, "optical_permittivity_33": {"r²SCAN+rVV10": 4.39, "r²SCAN": 4.37, "PBEsol": 4.78, "LDA": 4.68, "HSE06": 4.31}, "optical_permittivity_11": {"r²SCAN+rVV10": 4.2, "r²SCAN": 4.18, "PBEsol": 4.55, "LDA": 4.46, "HSE06": 4.13}, "e33_C_per_m2": {"r²SCAN+rVV10": 1.5, "r²SCAN": 1.45, "PBEsol": 1.57, "LDA": 1.63, "HSE06": 1.52}, "e31_C_per_m2": {"r²SCAN+rVV10": -0.6, "r²SCAN": -0.57, "PBEsol": -0.63, "LDA": -0.66, "HSE06": -0.6}, "e15_C_per_m2": {"r²SCAN+rVV10": -0.32, "r²SCAN": -0.3, "PBEsol": -0.34, "LDA": -0.36, "HSE06": -0.32}, "d33_pm_per_V": {"r²SCAN+rVV10": 5.2, "r²SCAN": 5.0, "PBEsol": 6.1, "LDA": 6.0, "HSE06": 5.3}, "d31_pm_per_V": {"r²SCAN+rVV10": -2.1, "r²SCAN": -2.0, "PBEsol": -2.5, "LDA": -2.5, "HSE06": -2.2}, "d15_pm_per_V": {"r²SCAN+rVV10": -2.6, "r²SCAN": -2.5, "PBEsol": -3.2, "LDA": -3.2, "HSE06": -2.7}, "d33f_pm_per_V": {"r²SCAN+rVV10": 3.97, "r²SCAN": 3.85, "PBEsol": 4.53, "LDA": 4.48, "HSE06": 4.05}, "e31f_C_per_m2": {"r²SCAN+rVV10": -1.02, "r²SCAN": -0.98, "PBEsol": -1.11, "LDA": -1.16, "HSE06": -1.04}, "thickness_coupling_kt2_percent": {"r²SCAN+rVV10": 6.8, "r²SCAN": 6.4, "PBEsol": 7.6, "LDA": 7.9, "HSE06": 7.0}, "C33_GPa": {"r²SCAN+rVV10": 378, "r²SCAN": 377, "PBEsol": 348, "LDA": 364, "HSE06": 374}, "C11_GPa": {"r²SCAN+rVV10": 401, "r²SCAN": 399, "PBEsol": 371, "LDA": 389, "HSE06": 399}, "C12_GPa": {"r²SCAN+rVV10": 139, "r²SCAN": 136, "PBEsol": 134, "LDA": 142, "HSE06": 139}, "C13_GPa": {"r²SCAN+rVV10": 107, "r²SCAN": 104, "PBEsol": 106, "LDA": 112, "HSE06": 109}, "C44_GPa": {"r²SCAN+rVV10": 121, "r²SCAN": 121, "PBEsol": 109, "LDA": 114, "HSE06": 121}, "sound_speed_along_c_km_per_s": {"r²SCAN+rVV10": 11.13, "r²SCAN": 11.12, "PBEsol": 10.77, "LDA": 10.91, "HSE06": 11.1}, "gap_eV": {"r²SCAN+rVV10": 4.62, "r²SCAN": 4.63, "PBEsol": 3.86, "LDA": 4.16, "HSE06": 5.37}, "lattice_constants_A": {"r²SCAN+rVV10": [3.106, 4.977], "r²SCAN": [3.109, 4.983], "PBEsol": [3.115, 4.987], "LDA": [3.091, 4.949], "HSE06": [3.107, 4.972]}, "what_explains_them_in_r²SCAN+rVV10": {"c_over_a": 1.602, "mean_u": 0.3816, "least_and_most_buckling_of_a_column_A": [0.49, 0.67], "volume_per_cation_site_A3": 20.79, "density_g_per_cm3": 3.269, "by_element": {"Al": {"coordination": 4.0, "bond_A": 1.888, "bader_charge_e": 2.5, "born_charge_11_33_e": [2.53, 2.69], "shift_against_N_pm_per_MV_per_cm": 0.21, "shift_against_N_pm_per_percent_of_strain": 0.93}, "Mg": {"coordination": 4.0, "bond_A": 2.028, "bader_charge_e": 1.69, "born_charge_11_33_e": [1.81, 1.95], "shift_against_N_pm_per_MV_per_cm": 0.21, "shift_against_N_pm_per_percent_of_strain": 1.27}, "Si": {"coordination": 4.0, "bond_A": 1.774, "bader_charge_e": 3.15, "born_charge_11_33_e": [3.05, 3.19], "shift_against_N_pm_per_MV_per_cm": 0.16, "shift_against_N_pm_per_percent_of_strain": 0.67}, "N": {"coordination": 3.9, "bond_A": 1.885, "bader_charge_e": -2.49, "born_charge_11_33_e": [-2.53, -2.68]}}, "effective_polar_frequency_11_33_per_cm": [675, 620], "ions'_part_of_the_permittivity_33": {"linear": 4.8, "between fields of ±1 MV/cm": 4.8}, "with_the_ions_clamped": {"e33_C_per_m2": -0.43, "C33_GPa": 472}, "ions'_part_of_e33_C_per_m2": {"linear": 1.92, "between strains of ±0.5%": 1.93}}}}, "changes": {"from": "AlN, stress-free", "the wurtzite phase's static permittivity along c": {"r²SCAN+rVV10": 0.04, "r²SCAN": 0.04, "PBEsol": 0.06, "LDA": 0.05, "HSE06": 0.04, "methods_agree_on_the_sign": "too close to tell"}, "the wurtzite phase's e33, in C/m²": {"r²SCAN+rVV10": -0.01, "r²SCAN": -0.01, "PBEsol": -0.02, "LDA": -0.01, "HSE06": -0.01, "methods_agree_on_the_sign": "too close to tell"}, "the wurtzite phase's d33 with its plane clamped, in pm/V": {"r²SCAN+rVV10": 0.05, "r²SCAN": 0.04, "PBEsol": 0.05, "LDA": 0.05, "HSE06": 0.03, "methods_agree_on_the_sign": "too close to tell"}, "the wurtzite phase's thickness coupling kt², in %": {"r²SCAN+rVV10": 0.0, "r²SCAN": 0.0, "PBEsol": 0.0, "LDA": 0.0, "HSE06": -0.1, "methods_agree_on_the_sign": "too close to tell"}, "the wurtzite phase's C33, in GPa": {"r²SCAN+rVV10": -6, "r²SCAN": -7, "PBEsol": -6, "LDA": -7, "HSE06": -7, "methods_agree_on_the_sign": "yes"}}, "r²SCAN+rVV10_structure_of_the_wurtzite_phase": {"cell_A": [[9.318, 0.0, 0.0], [0.0, 10.759, 0.0], [0.0, 0.0, 9.954]], "fractional_positions": {"Al": "0.9998 0.0003 0.0001; 0.1671 0.2504 0.9991; 0.9997 0.1669 0.2497; 0.1672 0.4163 0.2491; 0.0013 0.9995 0.4997; 0.1693 0.2502 0.5005; 0.0003 0.1670 0.7497; 0.1660 0.4165 0.7481; 0.0006 0.4995 0.9990; 0.1666 0.7496 0.9993; 0.0005 0.6650 0.2511; 0.1658 0.9163 0.2509; 0.9987 0.5004 0.5025; 0.1631 0.7499 0.5013; 0.9992 0.6665 0.7500; 0.1664 0.9173 0.7520; 0.3334 0.9996 0.9982; 0.5008 0.2513 0.0010; 0.3336 0.1674 0.2497; 0.4972 0.4180 0.2486; 0.4971 0.2487 0.5015; 0.3348 0.1641 0.7514; 0.3343 0.4995 0.0008; 0.5016 0.7482 0.9977; 0.3326 0.6645 0.2499; 0.5024 0.9171 0.2511; 0.5014 0.7499 0.4997; 0.3321 0.6681 0.7476; 0.4994 0.9166 0.7512; 0.6669 0.0002 0.9996; 0.8328 0.2497 0.9990; 0.6667 0.1670 0.2505; 0.8353 0.4166 0.2503; 0.6657 0.9993 0.5006; 0.8330 0.2489 0.5011; 0.6651 0.1653 0.7490; 0.8328 0.4174 0.7496; 0.6664 0.5009 0.9993; 0.8322 0.7499 0.9984; 0.8317 0.9186 0.2518; 0.6686 0.5004 0.5006; 0.8348 0.7523 0.4994; 0.6689 0.6669 0.7490; 0.8341 0.9174 0.7498", "Mg": "0.3332 0.0003 0.5000; 0.5011 0.4165 0.7482", "Si": "0.3311 0.5014 0.5016; 0.6671 0.6667 0.2516", "N": "0.9982 0.9994 0.1903; 0.1654 0.2509 0.1897; 0.0010 0.1684 0.4406; 0.1741 0.4235 0.4427; 0.0000 0.0008 0.6912; 0.1672 0.2503 0.6910; 0.0001 0.1670 0.9408; 0.1679 0.4178 0.9390; 0.0005 0.4998 0.1907; 0.1672 0.7482 0.1904; 0.9980 0.6645 0.4405; 0.1561 0.9092 0.4366; 0.0001 0.4997 0.6916; 0.1649 0.7505 0.6915; 0.9989 0.6666 0.9420; 0.1649 0.9155 0.9436; 0.3344 0.9982 0.1909; 0.5021 0.2519 0.1925; 0.3324 0.1782 0.4348; 0.4907 0.4248 0.4444; 0.3324 0.9976 0.7052; 0.4996 0.2393 0.6872; 0.3339 0.1677 0.9440; 0.5009 0.4182 0.9538; 0.3316 0.5007 0.1913; 0.5093 0.7428 0.1934; 0.3331 0.6581 0.4425; 0.5106 0.9091 0.4363; 0.3222 0.5061 0.6759; 0.5011 0.7485 0.6893; 0.3338 0.6660 0.9396; 0.5016 0.9141 0.9439; 0.6673 0.0006 0.1897; 0.8325 0.2514 0.1901; 0.6663 0.1676 0.4403; 0.8339 0.4156 0.4394; 0.6676 0.9979 0.6916; 0.8331 0.2502 0.6914; 0.6667 0.1663 0.9408; 0.8330 0.4172 0.9422; 0.6677 0.5102 0.1964; 0.8236 0.7453 0.1942; 0.6682 0.6659 0.4294; 0.8333 0.9177 0.4407; 0.6782 0.5070 0.6849; 0.8342 0.7515 0.6893; 0.6677 0.6666 0.9398; 0.8336 0.9158 0.9417"}}, "run_times": ["one phase's search with PET-MAD, and its r²SCAN+rVV10 relaxations in our DFT code, 2 runs (96 atoms): 124 to 198 s each on 8 vCPUs (AMD EPYC).", "r²SCAN+rVV10 relaxations and responses to fields and strains, for 1 phase, in our DFT code (96 atoms): 626 s on 16 vCPUs (AMD EPYC).", "the phases relaxed again in r²SCAN, in our DFT code, with steps from PET-MAD (96 atoms): 51 s on 8 vCPUs (AMD EPYC).", "r²SCAN relaxations and responses to fields and strains, for 1 phase, in our DFT code (96 atoms): 536 s on 16 vCPUs (Intel Xeon).", "the phases relaxed again in PBEsol, in our DFT code, with steps from PET-MAD (96 atoms): 44 s on 8 vCPUs (AMD EPYC).", "PBEsol relaxations and responses to fields and strains, for 1 phase, in our DFT code (96 atoms): 758 s on 16 vCPUs (Intel Xeon).", "the phases relaxed again in LDA, in our DFT code, with steps from PET-MAD (96 atoms): 33 s on 8 vCPUs (AMD EPYC).", "LDA relaxations and responses to fields and strains, for 1 phase, in our DFT code (96 atoms): 368 s on 16 vCPUs (AMD EPYC).", "HSE06 relaxations and responses to fields and strains, for 1 phase, in our DFT code (96 atoms): 113 s on one H200."]}